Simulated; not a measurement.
{"formula": "MgInGaSe4", "space_group": "I-4", "property": "relaxed structure and formation energy", "method": {"name": "r²SCAN+rVV10", "program": "dft", "known_error": "On compounds with a large volume per atom in our tests, it missed measured formation enthalpies by 0.06 eV per atom and volumes by 1.7% on average. Its competing phases and elements may have used any of our builds. Put on one zero, their energies agreed within 0.13 meV per atom in nine of ten, but about one magnetic run in fifty ended in another state."}, "notes": ["A learned potential took the relaxation's first steps, and DFT finished it. No distortion of lower symmetry was looked for, except any that an order of spins or orbitals brings, so the crystal may be unstable against one.", "The hull is built from a list of measured and predicted phases of these elements, in the same method. Most of those were relaxed by a learned potential and then loosely by DFT, which in a few left the potential's cell as it was.", "The formation energy is relative to hcp Mg, fcc In, α-Ga and trigonal Se.", "Our list of phases has no other structure of this formula, so none was compared.", "The gap in r²SCAN+rVV10 is typically 20 to 30% too narrow, by our tests."], "values": {"formation_energy_eV_per_atom": -0.915, "energy_above_hull_meV_per_atom": 7, "cohesive_energy_eV_per_atom": 3.53, "band_gap_eV": 2.22, "gap_is_direct": true, "least_direct_gap_eV": 2.22, "density_g_per_cm3": 4.62, "volume_Å3_per_atom": 26.94, "magnetic_order": "none", "dimensions_of_bonding": 3, "is_polar": false, "nearest_neighbours_Å": {"Ga–Se": 2.41, "Mg–Se": 2.57, "In–Se": 2.59}, "neighbours": {"Mg": "4 Se at 2.57 Å [MgSe₄ tetrahedron]", "In": "4 Se at 2.59 Å [InSe₄ tetrahedron]", "Ga": "4 Se at 2.41 Å [GaSe₄ tetrahedron, angles 104 to 121°]", "Se": "1 Ga at 2.41 Å, 1 Mg at 2.57 Å and 1 In at 2.59 Å"}, "lowest_mixture_of_other_formulas": [{"formula": "MgGa2Se4", "space_group": "I-4", "share_of_atoms": 0.5, "formation_energy_eV_per_atom": -0.925, "structure_is_by_analogy": true}, {"formula": "MgIn2Se4", "space_group": "P-1", "share_of_atoms": 0.5, "formation_energy_eV_per_atom": -0.918, "structure_is_from": "the Materials Project"}], "energy_above_that_mixture_meV_per_atom": 7}, "structure": {"cell": {"a": 5.873, "c": 10.936}, "sites": [["Mg", "2a", 0, 0, 0], ["In", "2b", 0, 0, 0.5], ["Ga", "2c", 0, 0.5, 0.25], ["Se", "8g", 0.2461, 0.2509, 0.8594]], "relaxed_in": "r²SCAN+rVV10", "before_relaxation": {"source": "a calculated one from the Alexandria database", "space_group": "I-4", "cell": {"a": 5.972, "c": 11.116}, "sites": [["Mg", "2a", 0, 0, 0], ["In", "2b", 0, 0, 0.5], ["Ga", "2c", 0, 0.5, 0.25], ["Se", "8g", 0.2472, 0.2496, 0.8602]]}}, "notes_on_the_results": {"notes": ["Through its 4 Se, Mg shares corners with 4 In and 4 Ga. Through its 4 Se, In shares corners with 4 Mg and 4 Ga. Through its 4 Se, Ga shares corners with 4 Mg and 4 In.", "No moments survive from a start with parallel spins.", "The band gap is direct, at Γ."]}, "run_times": {"relaxation_and_ground_state": ["The learned potential PET-MAD, first guess at the structure, which DFT may not use (7 atoms): 14 s on 4 vCPUs (AMD EPYC).", "r²SCAN+rVV10 single point, 2 runs (7 atoms): 14 s (4×4×4 k-mesh, spin-polarised) and 14 s (200 k-points) on 4 vCPUs (AMD EPYC).", "r²SCAN+rVV10 relaxation (7 atoms, 4×4×4 k-mesh, 6 steps): 14 s on 4 vCPUs (AMD EPYC).", "r²SCAN+rVV10 single point with band energies, 2 runs (7 atoms, 4×4×4 k-mesh): 11 s (bands at 18 k-points) and 17 s (bands at 62 k-points) on 4 vCPUs (AMD EPYC).", "Together these used 5.6 vCPU-minutes."]}}